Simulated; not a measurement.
{"formula": "CuMgPt2O6", "space_group": "Cmmm", "property": "refractive index and optical absorption", "method": {"name": "r²SCAN by independent particles, moved to HSE06's gap, without excitons, local fields, phonons or spin–orbit coupling", "program": "dft", "known_error": "We have no test on magnets, and in our tests on 54 other crystals with direct gaps over 1.2 eV, it missed the refractive index measured below the gap by 3% on average."}, "notes": ["The onsets share the error of HSE06's gap. In our tests on nine magnetic oxides of copper, HSE06's gap was always wider than the measured one, by 1.4 eV on average.", "The remaining notes are on the crystal's structure and ground state.", "r²SCAN can choose the wrong magnetic order, or give one to a crystal that really has none."], "caution": "Some of these results are doubtful; see the notes after them.", "structure": {"cell": {"a": 6.974, "b": 9.858, "c": 3.15}, "sites": [["Cu", "2a", 0, 0, 0], ["Mg", "2b", 0.5, 0, 0], ["Pt", "4f", 0.25, 0.25, 0.5], ["O", "4j", 0, 0.3546, 0.5], ["O", "8p", 0.2032, 0.127, 0]], "relaxed_in": "r²SCAN", "starting_structure": "a guess, made by putting other elements into another crystal's structure, and relaxing or resizing it with learned potentials"}, "values": {"refractive_index_at_long_wavelengths": 2.51, "electronic_permittivity": 6.32, "refractive_index_at_589_nm": 2.68, "refractive_index_at_589_nm_by_polarisation": {"along a": 2.59, "along b": 2.72, "along c": 2.72}, "birefringence_at_long_wavelengths": 0.103, "birefringence_at_589_nm": 0.132, "abbe_number": null, "onset_of_direct_absorption_at_1_per_μm_eV": 2.68, "onset_above_band_gap_eV": 0.38, "onset_of_direct_absorption_at_10_per_μm_eV": 3.38, "direct_absorption_at_589_nm_per_μm": 0, "efficiency_of_an_ideal_solar_cell_0.5_μm_thick_by_direct_absorption_percent": 7.9}, "ground_state": {"method": "r²SCAN", "program": "dft", "energy_above_hull_meV_per_atom": 0, "magnetic_order": "antiferromagnetic"}, "notes_on_the_results": {"notes": ["Every transition is moved up by 1.50 eV, which makes the least direct gap 2.48 eV, as in HSE06. The band gap in HSE06 is 2.30 eV, and without phonons nothing is absorbed between the two.", "The transition across r²SCAN's least direct gap is forbidden or nearly so: its Kane energy 2|p|²/m is under 0.01 eV. The first transition at that point whose mean Kane energy is 1 eV or more lies 3.02 eV higher.", "Some polarisation reaches 1 per μm at 2.63 eV, and at 3.26 eV all of them do, a spread of 0.63 eV. By axis, it is first reached at 3.26 eV along a, 2.63 eV along b and 2.71 eV along c.", "Up to 9 eV, the mean ε₂, smoothed by 0.1 eV, has peaks of 0.75 at 2.9 eV, 5.0 at 3.7 eV and 8.8 at 5.8 eV.", "The mean index rises by 0.1795 from 656 to 486 nm, for an Abbe number of 9.4, which doesn't count, since the crystal absorbs at or near those wavelengths.", "Sunlight (AM1.5G) offers 8.9 mA/cm² above the band gap of 2.30 eV, of which a film 500 nm thick on a mirror, with no reflection at its front, absorbs 4.3 by direct transitions. With only the radiative loss of a perfect absorber with that gap, a film's efficiency would be 7.9%. That is as uncertain as the absorption near the edge.", "The shift exceeds the gap that it corrects, so the strength of the absorption near the edge is uncertain. Where that absorption is strong, the index is uncertain too, even at long wavelengths. In a magnet one shift for all transitions is crude, and those within an ion's own shell, which colour many such crystals, are missing. If p, d or f levels of Pt form a band edge, spin–orbit coupling mixes them, which can brighten a weak or forbidden transition, though not one that parity forbids, and can shrink the spread between polarisations.", "The remaining notes are on the crystal's structure and ground state.", "Without a U, the gap in r²SCAN of a compound with moments on an open d shell can be several times too narrow."]}, "run_times": {"this_property": ["HSE06 single point with band energies (20 atoms, 45 k-points, bands at 7 k-points, spin-polarised): 51 s on 16 vCPUs (AMD EPYC).", "r²SCAN single point with independent-particle optics (20 atoms, 180 k-points, 90-point k-mesh for the optics, 173 bands, k·p interpolation between the k-points, spin-polarised): 83 s on 16 vCPUs (AMD EPYC).", "r²SCAN single point with independent-particle optics (20 atoms, 180 k-points, 1 k-point for the optics, 45 empty bands, spin-polarised): 39 s on 16 vCPUs (Intel Xeon).", "Together these used 46 vCPU-minutes."]}}